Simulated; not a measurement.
{"material": "amorphous Y₀.₉La₀.₁O₁.₅ on GaN", "family": "amorphous insulators on GaN and silicon carbide", "design": {"channel": "GaN", "host": "Y", "guest": "La", "share": 0.1, "nitrogen": 0}, "what": "one cell of amorphous Y₀.₉La₀.₁O₁.₅", "formula": "La4Y36O60", "method": "Quenched from the melt with the learned potential PET-MAD, which also gave the vibrations, and relaxed with its cell in r²SCAN (our DFT code). The gap with vibrations is from one snapshot, so its difference from the gap at rest is noisy. A gap is at Γ. It passes over one filled level for every 20 anions, and up to as many empty ones that are spread over fewer than ten atoms. The optical permittivity is from r²SCAN in VASP.", "check_against_measurements": {"summary": "Barriers for holes were compared with 18 photoemission values from three groups, mostly of simple oxides on GaN. A change of insulator within one group's values was 0.63 eV off, against 1.03 eV for predicting no change, but among the metal oxides alone it was hardly better than predicting no change. Barriers for electrons failed the same check (1.6 eV off, no better than no change), and oxynitrides, the interface's own dipole and the other properties are unchecked.", "properties": {"barrier for holes": {"bar": "missed, with an error in a change of 0.63 eV, where 0.5 was allowed and predicting no change gives 1.03", "least_change_taken_as_resolved": "0.65 eV"}}, "failed": {"barrier for electrons": "an error in a change of 1.63 eV, against a bar of 0.50 and 1.60 for predicting no change"}}, "known_limit": "Against 12 measured cases on GaN and SiC, ten of this method's conduction edges were within about 0.8 eV, as often high as low. MgO's was about 3 eV too low, and that of an oxide of Al and Ti 1.5 eV too high. So a change in the barrier for electrons between insulators was no better than predicting none.", "caveats": ["By our own rule, a cell is partly crystallised if its cations' strongest Bragg peak is over half a perfect crystal's. Glassy ones have 0.15 to 0.4 of it, and some lie between.", "The hybrid's gaps of these glasses can miss those of real films by about 2 eV either way. Silica's is 9.9 eV against a measured 8.9 (Afanas'ev and Stesmans, 2000), and MgO's barriers on GaN are 2.3 eV for holes and 0.1 for electrons, against a measured 1.2 and 2.8 (Supardan and colleagues, 2019)."], "quench_ps": 14.1, "partly_crystallised": false, "density_g_cm3": 5.132, "optical_permittivity_zz": 3.847, "gap_ev": {"r2scan": 3.922, "hse06": 4.909, "dielectric_dependent_pbe0": 5.732, "dielectric_dependent_pbe0_with_vibrations": 5.309}, "cations": {"La": {"anions_around": 6.75, "median_bond_angstrom": 2.507}, "Y": {"anions_around": 6.167, "median_bond_angstrom": 2.281}}, "largest_force_left_ev_angstrom": 0.033, "structure_from_learned_potential": {"lattice_angstrom": [[11.512, 0.0, 0.0], [0.0, 11.512, 0.0], [0.0, 0.0, 11.512]], "sites_fractional": [["O", 0.5881, 0.4677, 0.5561], ["Y", 0.2377, 0.7191, 0.6999], ["Y", 0.5085, 0.2134, 0.7681], ["O", 0.0415, 0.5781, 0.3675], ["Y", 0.2067, 0.6647, 0.4265], ["O", 0.3922, 0.0243, 0.194], ["Y", 0.2472, 0.8855, 0.1029], ["Y", 0.9654, 0.159, 0.4717], ["O", 0.8973, 0.7403, 0.0818], ["Y", 0.7584, 0.7568, 0.7605], ["Y", 0.0566, 0.9173, 0.3516], ["O", 0.1518, 0.0065, 0.2105], ["O", 0.83, 0.1542, 0.861], ["O", 0.4134, 0.966, 0.4513], ["O", 0.8526, 0.9265, 0.7878], ["Y", 0.9886, 0.8322, 0.9415], ["O", 0.8579, 0.501, 0.6385], ["O", 0.0974, 0.0605, 0.6903], ["Y", 0.0329, 0.6681, 0.1933], ["O", 0.3912, 0.7421, 0.1003], ["O", 0.325, 0.147, 0.7414], ["Y", 0.7822, 0.1391, 0.2297], ["O", 0.1061, 0.5834, 0.6184], ["O", 0.6723, 0.9972, 0.3171], ["O", 0.6145, 0.2092, 0.5968], ["O", 0.869, 0.2243, 0.6314], ["O", 0.131, 0.7468, 0.0383], ["O", 0.5818, 0.5847, 0.9349], ["O", 0.846, 0.7681, 0.5901], ["Y", 0.774, 0.843, 0.1669], ["Y", 0.2358, 0.9881, 0.8287], ["Y", 0.7703, 0.2936, 0.972], ["O", 0.1595, 0.5259, 0.1527], ["O", 0.1466, 0.0686, 0.4434], ["O", 0.485, 0.4297, 0.2876], ["O", 0.6125, 0.3585, 0.8474], ["Y", 0.2814, 0.0577, 0.5738], ["O", 0.3531, 0.6835, 0.5527], ["Y", 0.486, 0.0749, 0.0355], ["Y", 0.2683, 0.1252, 0.2991], ["O", 0.601, 0.0639, 0.8267], ["O", 0.8941, 0.4245, 0.9173], ["O", 0.5713, 0.7374, 0.7268], ["Y", 0.9238, 0.6192, 0.5069], ["La", 0.4988, 0.8475, 0.2557], ["O", 0.6669, 0.1577, 0.0688], ["Y", 0.7495, 0.0802, 0.6782], ["Y", 0.5151, 0.772, 0.9481], ["Y", 0.4391, 0.389, 0.4778], ["O", 0.8775, 0.0007, 0.5364], ["Y", 0.7524, 0.3671, 0.552], ["Y", 0.0375, 0.1104, 0.1005], ["O", 0.1883, 0.2639, 0.1984], ["Y", 0.7558, 0.8709, 0.453], ["O", 0.0944, 0.3469, 0.7256], ["O", 0.3722, 0.9389, 0.9524], ["Y", 0.5303, 0.4119, 0.0145], ["Y", 0.9867, 0.5154, 0.7782], ["O", 0.0983, 0.8045, 0.514], ["O", 0.797, 0.505, 0.4], ["O", 0.109, 0.8272, 0.7884], ["O", 0.4317, 0.2396, 0.9507], ["Y", 0.6468, 0.5337, 0.2823], ["Y", 0.738, 0.0001, 0.9442], ["O", 0.5916, 0.7678, 0.4158], ["O", 0.6664, 0.6857, 0.1763], ["La", 0.9381, 0.3975, 0.3008], ["O", 0.896, 0.6668, 0.8538], ["Y", 0.1691, 0.4112, 0.566], ["Y", 0.9964, 0.8967, 0.6474], ["Y", 0.263, 0.6136, 0.0018], ["La", 0.5121, 0.543, 0.7361], ["Y", 0.4828, 0.8249, 0.5739], ["Y", 0.5558, 0.0917, 0.4512], ["O", 0.139, 0.4988, 0.9051], ["O", 0.3555, 0.6588, 0.8376], ["O", 0.0973, 0.2349, 0.9475], ["O", 0.5943, 0.9184, 0.0856], ["Y", 0.041, 0.4034, 0.0422], ["O", 0.9211, 0.5199, 0.1401], ["O", 0.6905, 0.4377, 0.1139], ["Y", 0.2933, 0.4197, 0.2241], ["O", 0.1154, 0.981, 0.9779], ["O", 0.321, 0.8977, 0.6765], ["O", 0.6323, 0.964, 0.5723], ["O", 0.8916, 0.8088, 0.3225], ["La", 0.2595, 0.3288, 0.8599], ["O", 0.7956, 0.2546, 0.3852], ["O", 0.2769, 0.4736, 0.4141], ["O", 0.3564, 0.398, 0.665], ["O", 0.9067, 0.2617, 0.1221], ["Y", 0.9973, 0.197, 0.7794], ["O", 0.3508, 0.4484, 0.0385], ["O", 0.9473, 0.0792, 0.2954], ["Y", 0.7815, 0.5974, 0.0177], ["O", 0.1805, 0.7808, 0.2783], ["O", 0.3856, 0.2027, 0.4475], ["O", 0.0475, 0.3272, 0.4538], ["O", 0.8753, 0.9889, 0.0774], ["O", 0.71, 0.8015, 0.9392]]}, "structure_after_r2scan": {"lattice_angstrom": [[11.361, -0.071, -0.138], [-0.071, 11.576, -0.093], [-0.138, -0.093, 11.605]], "sites_fractional": [["O", 0.5882, 0.4599, 0.5697], ["Y", 0.2397, 0.7201, 0.7039], ["Y", 0.5109, 0.2131, 0.767], ["O", 0.0383, 0.5812, 0.3685], ["Y", 0.2062, 0.6668, 0.428], ["O", 0.3966, 0.0309, 0.1972], ["Y", 0.2466, 0.8884, 0.1021], ["Y", 0.9637, 0.1592, 0.4697], ["O", 0.8977, 0.7398, 0.0788], ["Y", 0.7582, 0.7579, 0.7586], ["Y", 0.0577, 0.919, 0.3524], ["O", 0.1518, 0.0063, 0.2112], ["O", 0.8324, 0.1554, 0.8606], ["O", 0.4126, 0.9642, 0.4525], ["O", 0.8529, 0.9274, 0.7839], ["Y", 0.9887, 0.8313, 0.9406], ["O", 0.8601, 0.495, 0.6372], ["O", 0.0984, 0.0587, 0.6911], ["Y", 0.0325, 0.6698, 0.1946], ["O", 0.3921, 0.7451, 0.1014], ["O", 0.3255, 0.1464, 0.7418], ["Y", 0.7809, 0.1351, 0.2271], ["O", 0.1034, 0.5857, 0.6219], ["O", 0.6724, 0.9914, 0.3146], ["O", 0.6151, 0.2038, 0.597], ["O", 0.8695, 0.2202, 0.63], ["O", 0.1311, 0.7471, 0.0397], ["O", 0.5849, 0.5846, 0.9346], ["O", 0.8447, 0.7651, 0.588], ["Y", 0.7745, 0.8443, 0.1597], ["Y", 0.2365, 0.9883, 0.8284], ["Y", 0.7706, 0.2922, 0.9712], ["O", 0.1617, 0.5292, 0.1555], ["O", 0.1471, 0.0732, 0.4441], ["O", 0.4841, 0.4343, 0.2957], ["O", 0.6141, 0.3577, 0.8503], ["Y", 0.2831, 0.055, 0.5753], ["O", 0.3531, 0.679, 0.5591], ["Y", 0.4846, 0.0765, 0.038], ["Y", 0.2687, 0.1274, 0.3019], ["O", 0.6032, 0.0632, 0.8173], ["O", 0.8917, 0.4275, 0.9193], ["O", 0.57, 0.7365, 0.7238], ["Y", 0.9224, 0.6144, 0.5107], ["La", 0.4993, 0.8491, 0.2536], ["O", 0.6679, 0.1569, 0.0647], ["Y", 0.7501, 0.0765, 0.6761], ["Y", 0.5163, 0.7715, 0.9512], ["Y", 0.4377, 0.3885, 0.481], ["O", 0.8818, 0.9966, 0.5305], ["Y", 0.7525, 0.3615, 0.5508], ["Y", 0.039, 0.1124, 0.1002], ["O", 0.1883, 0.2641, 0.2008], ["Y", 0.7568, 0.8662, 0.4484], ["O", 0.0934, 0.3471, 0.7245], ["O", 0.3717, 0.9386, 0.9547], ["Y", 0.5309, 0.4128, 0.0128], ["Y", 0.986, 0.514, 0.7808], ["O", 0.102, 0.8076, 0.5141], ["O", 0.7905, 0.5037, 0.4007], ["O", 0.1098, 0.8277, 0.7893], ["O", 0.4336, 0.2392, 0.9499], ["Y", 0.6432, 0.5421, 0.2809], ["Y", 0.7376, 0.0017, 0.9401], ["O", 0.5879, 0.7608, 0.4121], ["O", 0.6621, 0.6903, 0.1712], ["La", 0.9306, 0.3991, 0.2993], ["O", 0.8949, 0.666, 0.851], ["Y", 0.1664, 0.4153, 0.568], ["Y", 0.997, 0.895, 0.6459], ["Y", 0.2639, 0.6139, 0.0068], ["La", 0.5099, 0.5431, 0.7375], ["Y", 0.483, 0.8229, 0.5721], ["Y", 0.5576, 0.0894, 0.4489], ["O", 0.1389, 0.4977, 0.9081], ["O", 0.3553, 0.6605, 0.844], ["O", 0.0993, 0.2369, 0.9471], ["O", 0.5948, 0.9214, 0.0803], ["Y", 0.0423, 0.4041, 0.0432], ["O", 0.922, 0.5201, 0.1397], ["O", 0.6888, 0.4403, 0.1175], ["Y", 0.2936, 0.4211, 0.2272], ["O", 0.1172, 0.9822, 0.9783], ["O", 0.3229, 0.8973, 0.6773], ["O", 0.635, 0.9597, 0.5665], ["O", 0.8921, 0.8116, 0.3167], ["La", 0.2607, 0.3303, 0.8594], ["O", 0.7881, 0.2485, 0.3834], ["O", 0.2738, 0.4722, 0.4165], ["O", 0.3534, 0.3997, 0.6662], ["O", 0.9074, 0.2627, 0.1218], ["Y", 0.9991, 0.1955, 0.7781], ["O", 0.351, 0.4485, 0.0426], ["O", 0.9488, 0.0822, 0.2931], ["Y", 0.7823, 0.595, 0.0146], ["O", 0.1832, 0.7828, 0.2818], ["O", 0.3887, 0.2021, 0.4484], ["O", 0.0382, 0.332, 0.4555], ["O", 0.8756, 0.991, 0.0758], ["O", 0.7136, 0.8051, 0.9366]]}, "run_times": ["r²SCAN and HSE06 on the channel's crystal in our DFT code (4 atoms): 11 s on 16 vCPUs (Intel Xeon).", "melt, quench and vibrations of the glass with PET-MAD, 6 runs (100 atoms): 885 to 1,551 s each on 4 vCPUs (AMD EPYC, Intel Xeon).", "r²SCAN relaxation of the glass in our DFT code, 6 runs (100 atoms): 104 to 495 s each on 16 vCPUs (AMD EPYC, Intel Xeon).", "levels of the glass in our DFT code, once with HSE06 and twice with dielectric-dependent PBE0, 6 runs (100 atoms): 211 to 516 s each on 16 vCPUs (AMD EPYC, Intel Xeon).", "melt and quench of the insulator on the channel with PET-MAD, 10 runs (277 atoms): 616 to 2,309 s each on 16 vCPUs (AMD EPYC, Intel Xeon).", "r²SCAN relaxation of the stack in our DFT code, 10 runs (367 atoms): 325 to 949 s each on 16 vCPUs (AMD EPYC, Intel Xeon)."]}